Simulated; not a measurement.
{"formula": "La3RuAl3Si2", "space_group": "P-62m", "property": "optical response and colour of a metal", "method": {"name": "r²SCAN", "program": "dft", "known_error": "In our tests on 21 metals, its reflectance near 633 nm missed the measured one by 4 percentage points in the median, but by 19 to 28 in copper, TiN and AuAl₂, and in an earlier test by 38 in VN."}, "notes": ["The spectrum is that of independent particles, without local fields or spin–orbit coupling. The free electrons' damping isn't calculated, but taken as 0.1 eV. The transitions between bands are smeared by 0.1 eV, and their lifetimes, which would smooth peaks and dips, are left out.", "A reflectance is a flat surface's at normal incidence, and the colour is that of its mirror reflection in daylight. They and ε are means over polarisations. The film is free-standing and has that mean ε, and the sunlight is AM1.5G. The sphere is far smaller than the wavelength, and a value for a range is a mean over photon energy.", "r²SCAN misplaces the f levels of La, so the transitions from or to them are unreliable.", "The lowest plasmon is taken as the first energy at which ε₁ rises through zero with an ε₂ under 2, or under 5 if that zero is sharp. The strongest peak of energy loss can lie far higher. Over 8 eV ε₁ often grazes zero, so the plasmon can be many eV wide, and another zero could have counted. Its energy hasn't been tested against measurement."], "values": {"unscreened_plasma_energy_of_free_electrons_eV": 2.75, "least_unscreened_plasma_energy_over_polarisations_eV": 2.56, "polarisation_of_plasmon_and_onset": "along c", "lowest_plasmon_eV": 13.83, "interband_onset_eV": null, "reflectance_percent": {"450 nm": 52, "550 nm": 52, "633 nm": 50, "650 nm": 50}, "permittivity_at_633_nm": {"ε1": 12, "ε2": 22}, "interband_ε2": {"0.5 eV": 27, "0.75 eV": 16, "1 eV": 14, "1.25 eV": 22, "1.5 eV": 17, "2 eV": 21, "3 eV": 22, "5 eV": 7.9}, "colour_CIELAB": {"L*": 77, "a*": -2, "b*": -1, "C*": 2}, "sunlight_absorbed_by_an_opaque_piece_percent": 50, "daylight_through_a_10_nm_film_percent": 18, "width_of_hyperbolic_range_eV": 0.0, "absorption_of_a_small_sphere_in_water_um2_per_um3": {"400 to 700 nm": 9.6, "700 to 1350 nm": 3.8}, "mean_interband_ε2_from_800_to_2500_nm": 19}, "structure": {"cell": {"a": 7.182, "c": 4.451}, "sites": [["La", "3f", 0.4093, 0, 0], ["Ru", "1a", 0, 0, 0], ["Al", "3g", 0.7785, 0, 0.5], ["Si", "2d", "1/3", "2/3", 0.5]], "relaxed_in": "r²SCAN", "starting_structure": "a calculated one from the Alexandria database"}, "ground_state": {"method": "r²SCAN", "program": "dft", "energy_above_hull_meV_per_atom": 58, "magnetic_order": "none"}, "notes_on_the_results": {"notes": ["The free electrons' plasma energy is 2.75 eV (2.6 across c and 3.1 along c). The plasmon is given for light polarised along c, where the crystal conducts best. That polarisation's ε₁ first rises through zero at 0.56 eV, but with an ε₂ of 14 that is too damped to count as a plasmon. The lowest zero that is sharp, or has little loss, is the plasmon at 13.83 eV.", "Up to 8 eV, the mean ε₂ of the transitions between bands has local peaks of 28 at 0.5 eV, 23 at 1.3 eV and 24 at 2.2 eV. For light polarised along c, the ε₂ of the transitions between bands is already over 1 at 0.3 eV, the lowest energy that is looked at, so no onset is given. A clear window, in which it stays under 1 just above the plasmon, is looked for only where the plasmon lies under 5 eV.", "At 633 nm, by axis, ε is 12 + 26i across c and 13 + 14i along c. Depending on the polarisation, it reflects 53% across c and 43% along c, a contrast of 11 points by the unrounded values.", "The absorption of a small sphere of it in water has no strong, clear peak between 0.5 and 5 eV, but rises to 62 μm² per μm³ by 5 eV. The sphere's plasmon needs ε₁ near −3.5 and a small ε₂.", "From 4.95 eV to 5.40 eV, ε₁ is negative for one polarisation and positive for another, and that is the widest of several such stretches. But to count as hyperbolic it has to be larger in size than ε₂ in both, and no such range is 0.05 eV wide. Within that stretch it comes nearest at 5.24 eV, where ε is −4.1 + 6.6i across c and 1.2 + 8.0i along c."]}, "run_times": {"this_property": ["r²SCAN single point with independent-particle optics (9 atoms, 360 k-points, 133 bands, k·p interpolation between the k-points): 91 s on 4 vCPUs (AMD EPYC)."]}}